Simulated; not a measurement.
{"formula": "YH3", "space_group": "P-3c1", "property": "a calculation that gave no result", "of": {"calculation": "the study of a defect", "settings": {"put": "vacancy", "on": "Y", "light": true}}, "method": {"name": "the study of a defect, for the crystal as relaxed in r²SCAN", "program": "dft"}, "caution": "The crystal's structure or ground state is in some doubt; see the notes after the results.", "structure": {"cell": {"a": 6.333, "c": 6.608}, "sites": [["Y", "6f", 0.3374, 0, 0.25], ["H", "2a", 0, 0, 0.25], ["H", "4d", "1/3", "2/3", 0.1887], ["H", "12g", 0.0315, 0.3526, 0.9091]], "relaxed_in": "r²SCAN", "starting_structure": "a measured one, of the deuterated compound, from the Crystallography Open Database"}, "ground_state": {"method": "r²SCAN", "program": "dft", "energy_above_hull_meV_per_atom": 0, "magnetic_order": "none"}, "notes_on_the_results": {"notes": ["Across so narrow a gap the permittivity is found on a coarse k-mesh, and there a polar vibration is imaginary, at 156i cm⁻¹. Either the crystal would distort or that mesh is too coarse.", "The remaining notes are on the crystal's structure and ground state.", "In r²SCAN, a gap as narrow as this crystal's is often half the real one, or less."]}, "run_times": {"this_calculation": ["r²SCAN single point (24 atoms, 4×4×4 k-mesh): 8 s on 4 vCPUs (Intel Xeon).", "HSE06 single point (24 atoms, 100 k-points): 38 s on 16 vCPUs (Intel Xeon).", "HSE06 single point with band energies (24 atoms, 100 k-points, bands at 4 k-points): 2.5 min on 16 vCPUs (Intel Xeon).", "r²SCAN DFPT permittivity and Born charges with their ground state (24 atoms, 48 k-points): 66 s on 16 vCPUs (Intel Xeon).", "r²SCAN DFPT Γ-point phonons with their ground state (24 atoms, 48 k-points): 5.3 min on 16 vCPUs (Intel Xeon).", "Together these used 2.6 vCPU-hours."]}}